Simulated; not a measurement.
{"material": "amorphous SiO₂/largely crystalline HfO₂ with an oxide layer of 50% In and 50% Nb", "family": "dipole layers between amorphous silica and largely crystalline hafnia", "design": {"dopant": "Nb", "codopant": "In", "share": 50}, "added_cations_1e14_per_cm2": {"In": 3.63, "Nb": 3.63}, "method": "Learned potentials made this structure. NEP89 quenched the two films, and PET-MAD relaxed them, and then, with every mass set to 25 u, melted the middle of the stack at 5000 K, held it at 3200 K for 4.5 ps, cooled it to 1400 K in 9 ps and then to 100 K, and relaxed it. r²SCAN at 500 eV (PAW, Γ point, dipole correction) then relaxed it for up to 12 steps, towards 0.12 eV/Å. Atoms tagged 0 stayed where the potentials put them, and those tagged 2 moved as one body. The undoped stacks' and crystalline oxides' values were calculated beforehand in the DFT code, with the same PAW files. A threshold shift is the vacuum step of a blank, which is the same stack with a layer of HfO₂, less this stack's.", "check_against_measurements": "This method missed its check: for six elements, differences between mean shifts were 0.32 V off, where 0.25 was allowed and predicting no change gives 0.44. That supports a large change's direction, and not its size. The other quantities are unchecked. No measured shift was compared for In. No measured shift was compared for Nb.", "limits": "There is no silicon channel, gate metal or fixed charge, and the layer was put at the interface by hand. The potentials have no explicit long-range electrostatics. PET-MAD's energies favour large dipoles more than r²SCAN's do, so it probably exaggerates differences between layers. The slab's free faces can set its gap. The melt's height is fixed by an assumed volume for each oxide, which the added thickness mostly repeats.", "note": "This is one small glass. Its step scatters from glass to glass by 0.6 to 1.2 V, depending on the layer, so only the mean of many is a prediction. A state's shares are as the DFT code divides it among the atoms, and another division would give other shares.", "zero_of_the_shifts": "The blank only adds HfO₂ to HfO₂, which should shift nothing, yet its vacuum step lies 0.26 ± 0.05 V from that of the stack with no layer, for an unknown cause. So the zero of these shifts is unsure by about that much, and those from the blank were mostly more negative than the measured ones. This layer's mean shift is negative from the blank and positive from the stack with no layer, so the calculation doesn't show which way it moves a threshold.", "threshold_shift_of_all_cells_V": {"mean": -0.036, "standard_error": 0.068, "cells": 126, "mean_from_the_stack_with_no_layer": 0.229}, "r2SCAN": {"vacuum_step_hafnia_less_silica_eV": -0.839, "slab_gap_eV": 3.201, "highest_filled_state_shares": {"Si": 0.03, "O": 0.96, "Hf": 0.0, "In": 0.01, "Nb": 0.0}, "lowest_empty_state_shares": {"Si": 0.01, "O": 0.3, "Hf": 0.03, "In": 0.01, "Nb": 0.66}, "threshold_shift_V": 0.443, "largest_force_left_eV_per_angstrom": 0.06, "dopants": {"In": {"effective_coordination_number": 4.86, "oxygen_bond_angstrom": 2.145, "share_of_its_oxygens_on_Si": 0.65, "share_of_its_oxygens_on_Hf": 0.35}, "Nb": {"effective_coordination_number": 5.23, "oxygen_bond_angstrom": 1.963, "share_of_its_oxygens_on_Si": 0.25, "share_of_its_oxygens_on_Hf": 0.6}}, "Si_O_Si_bridges": 41, "oxygens_on_one_Si": 16, "O_O_bonds": 0}, "structure_from_the_learned_potentials": {"cell_angstrom": [10.5, 10.5, 30.0], "elements": "Si O O Si Si Si Si O O Si Si O Si O O O O O O Si O O Si O O O O Si O Si O Si O O O O O O Si O O O Si O Si O Si Si O Si O Si Si O O Si O O O O O O O Si O Si O O O O O O O O O O Hf O O O O O O Hf Hf O Hf Hf Hf Hf O Hf O O Hf Hf Hf O O O O O O Hf Hf O O O O O O O Hf O O Hf O O O O O Hf O Hf O O O O O O O Hf O Hf O Hf Hf O O O Hf O Hf Hf O In O O O In Nb Nb O O Nb O O O O O In O Nb O In O O O", "tags": "111001111100101010001101100110101000101010111000011100101001101101110101111211211211111112111211211121221121112122111221211122121221121121112211111111111111111111111111", "positions_angstrom": [[9.997, 0.458, 10.939], [3.046, 5.135, 10.3], [2.896, 7.843, 14.058], [3.596, 3.694, 6.477], [5.059, 10.08, 8.297], [6.91, 5.112, 12.944], [9.802, 6.054, 13.64], [8.615, 3.724, 10.468], [6.537, 3.151, 15.592], [7.075, 9.851, 14.946], [6.963, 6.134, 8.064], [6.933, 4.547, 8.355], [7.366, 10.126, 12.137], [4.485, 0.013, 5.086], [6.019, 5.371, 14.3], [4.47, 0.942, 7.6], [2.161, 8.413, 11.131], [0.477, 1.61, 7.744], [4.698, 9.013, 7.149], [1.615, 8.083, 6.936], [0.382, 4.292, 11.905], [10.254, 6.042, 9.191], [4.222, 6.594, 6.43], [0.019, 1.961, 10.661], [6.788, 3.572, 12.572], [10.227, 4.294, 7.086], [6.672, 10.283, 8.463], [3.516, 9.249, 10.958], [2.038, 2.382, 12.723], [5.058, 1.201, 6.083], [7.323, 5.518, 16.527], [3.952, 9.093, 5.685], [10.225, 10.216, 9.557], [4.401, 7.62, 5.149], [2.312, 8.982, 5.726], [0.42, 6.954, 6.863], [0.266, 6.864, 12.572], [8.428, 6.353, 7.362], [3.012, 3.802, 9.376], [5.656, 6.439, 7.172], [8.227, 9.946, 13.555], [4.059, 3.789, 8.024], [6.002, 2.392, 11.801], [3.148, 2.369, 10.179], [7.462, 3.335, 9.358], [4.502, 2.638, 5.633], [7.608, 0.792, 7.564], [0.862, 3.185, 7.561], [8.03, 2.126, 8.436], [6.204, 7.518, 10.926], [4.685, 7.169, 15.714], [9.792, 3.154, 11.498], [9.959, 5.845, 7.602], [2.048, 3.235, 6.461], [7.178, 8.714, 11.348], [10.395, 0.1, 7.998], [6.618, 6.984, 9.47], [1.39, 3.783, 8.988], [3.802, 5.15, 5.828], [4.203, 9.695, 9.578], [6.291, 0.849, 12.207], [8.996, 0.065, 7.135], [8.411, 0.387, 11.154], [3.188, 1.832, 11.709], [0.916, 9.347, 7.736], [6.096, 4.732, 15.846], [6.209, 2.723, 10.221], [4.71, 8.133, 11.429], [6.688, 1.162, 6.248], [8.462, 5.464, 12.922], [2.917, 7.122, 7.344], [6.17, 6.275, 12.02], [4.268, 2.966, 20.533], [1.292, 3.901, 20.367], [5.801, 0.128, 15.895], [6.824, 0.351, 24.914], [7.933, 3.381, 19.424], [9.281, 4.814, 19.9], [8.754, 6.128, 23.274], [0.855, 6.701, 19.942], [6.74, 1.986, 20.295], [10.018, 4.087, 22.532], [3.299, 0.178, 11.768], [9.236, 0.519, 18.546], [9.795, 0.813, 14.127], [7.297, 0.038, 18.409], [2.879, 0.4, 19.19], [6.285, 6.656, 19.868], [0.31, 2.45, 21.468], [5.352, 5.928, 23.783], [9.228, 7.565, 21.189], [5.611, 2.434, 21.988], [6.648, 8.566, 20.838], [3.664, 9.519, 23.742], [6.112, 10.391, 20.088], [10.451, 5.961, 21.9], [7.69, 7.706, 22.567], [0.021, 4.827, 14.438], [7.178, 8.586, 16.026], [1.748, 9.194, 19.032], [6.736, 4.929, 24.757], [0.154, 10.385, 12.332], [0.456, 7.628, 23.037], [5.584, 9.97, 23.723], [2.88, 7.344, 19.286], [9.698, 9.739, 20.063], [7.498, 2.794, 22.824], [6.308, 6.227, 21.92], [6.044, 9.275, 13.748], [3.642, 5.397, 19.969], [2.076, 2.591, 22.658], [3.228, 7.893, 21.185], [2.828, 0.662, 22.486], [6.15, 7.998, 23.894], [4.78, 4.696, 16.779], [9.716, 7.79, 19.205], [6.297, 4.647, 19.317], [6.469, 0.383, 22.106], [4.71, 4.214, 22.76], [4.682, 10.038, 18.669], [3.597, 6.659, 24.285], [2.987, 4.218, 21.61], [2.601, 0.334, 17.012], [1.191, 9.306, 16.749], [8.632, 9.385, 23.185], [9.976, 0.919, 22.629], [0.635, 9.877, 14.827], [8.989, 2.515, 24.863], [9.984, 6.323, 17.706], [1.925, 5.754, 22.251], [4.544, 1.405, 23.31], [0.574, 4.927, 18.686], [0.232, 0.73, 17.266], [8.266, 1.043, 23.744], [4.113, 0.31, 20.909], [10.26, 9.429, 22.035], [8.39, 4.17, 23.958], [9.481, 2.004, 19.967], [1.593, 0.958, 20.709], [1.117, 7.403, 15.819], [2.547, 7.786, 23.041], [1.543, 9.718, 22.79], [4.311, 3.94, 18.633], [8.482, 7.099, 16.537], [7.809, 7.289, 18.724], [4.89, 7.606, 13.672], [9.213, 7.093, 14.728], [0.437, 2.232, 15.049], [9.733, 8.926, 17.508], [1.244, 8.678, 13.083], [1.662, 2.086, 16.777], [1.483, 3.638, 14.072], [8.252, 2.366, 17.731], [2.699, 2.886, 15.457], [2.744, 6.592, 15.862], [2.59, 5.157, 14.516], [2.334, 5.704, 17.724], [4.896, 7.377, 18.728], [4.493, 2.561, 12.313], [9.369, 2.364, 12.884], [1.112, 5.874, 10.678], [2.824, 2.456, 18.361], [6.676, 1.671, 16.747], [8.162, 0.605, 15.542], [5.081, 8.799, 17.022], [2.974, 8.2, 17.186], [0.5, 3.407, 17.478], [5.48, 2.297, 17.935]]}, "structure_after_r2SCAN": {"cell_angstrom": [10.5, 10.5, 30.0], "elements": "Si O O Si Si Si Si O O Si Si O Si O O O O O O Si O O Si O O O O Si O Si O Si O O O O O O Si O O O Si O Si O Si Si O Si O Si Si O O Si O O O O O O O Si O Si O O O O O O O O O O Hf O O O O O O Hf Hf O Hf Hf Hf Hf O Hf O O Hf Hf Hf O O O O O O Hf Hf O O O O O O O Hf O O Hf O O O O O Hf O Hf O O O O O O O Hf O Hf O Hf Hf O O O Hf O Hf Hf O In O O O In Nb Nb O O Nb O O O O O In O Nb O In O O O", "tags": "111001111100101010001101100110101000101010111000011100101001101101110101111211211211111112111211211121221121112122111221211122121221121121112211111111111111111111111111", "positions_angstrom": [[9.953, 0.526, 10.892], [3.078, 5.149, 10.273], [3.052, 8.094, 13.907], [3.596, 3.694, 6.477], [5.059, 10.08, 8.297], [6.998, 5.215, 12.845], [9.832, 6.221, 13.478], [8.632, 3.804, 10.417], [6.78, 3.301, 15.48], [7.303, 10.009, 14.898], [6.963, 6.134, 8.064], [6.933, 4.547, 8.355], [7.371, 10.157, 12.203], [4.485, 0.013, 5.086], [6.256, 5.552, 14.259], [4.47, 0.942, 7.6], [2.204, 8.417, 11.048], [0.477, 1.61, 7.744], [4.698, 9.013, 7.149], [1.615, 8.083, 6.936], [0.47, 4.379, 11.808], [10.273, 6.057, 9.183], [4.222, 6.594, 6.43], [-0.02, 2.02, 10.564], [6.794, 3.672, 12.546], [10.227, 4.294, 7.086], [6.672, 10.283, 8.463], [3.534, 9.294, 10.933], [2.02, 2.43, 12.64], [5.058, 1.201, 6.083], [7.616, 5.635, 16.462], [3.952, 9.093, 5.685], [10.182, 10.222, 9.546], [4.401, 7.62, 5.149], [2.312, 8.982, 5.726], [0.42, 6.954, 6.863], [0.33, 7.004, 12.438], [8.428, 6.353, 7.362], [3.014, 3.808, 9.366], [5.656, 6.439, 7.172], [8.403, 10.104, 13.543], [4.059, 3.789, 8.024], [6.021, 2.454, 11.81], [3.173, 2.372, 10.153], [7.472, 3.346, 9.346], [4.502, 2.638, 5.633], [7.608, 0.792, 7.564], [0.862, 3.185, 7.561], [8.03, 2.126, 8.436], [6.279, 7.599, 10.872], [4.804, 7.342, 15.563], [9.848, 3.256, 11.402], [9.959, 5.845, 7.602], [2.048, 3.235, 6.461], [7.278, 8.752, 11.332], [10.395, 0.1, 7.998], [6.658, 7.039, 9.428], [1.39, 3.783, 8.988], [3.802, 5.15, 5.828], [4.167, 9.752, 9.549], [6.336, 0.938, 12.264], [8.996, 0.065, 7.135], [8.385, 0.449, 11.166], [3.201, 1.863, 11.69], [0.916, 9.347, 7.736], [6.375, 4.875, 15.762], [6.228, 2.752, 10.226], [4.795, 8.248, 11.376], [6.688, 1.162, 6.248], [8.538, 5.598, 12.708], [2.917, 7.122, 7.344], [6.182, 6.349, 11.952], [4.505, 3.26, 20.39], [1.559, 4.223, 20.193], [6.004, 0.317, 15.72], [7.098, 0.688, 24.728], [8.194, 3.676, 19.214], [9.535, 5.107, 19.703], [9.028, 6.465, 23.088], [1.115, 7.002, 19.753], [7.008, 2.308, 20.118], [10.292, 4.424, 22.347], [3.308, 0.201, 11.77], [9.473, 0.813, 18.353], [9.953, 1.01, 14.046], [7.512, 0.331, 18.234], [3.128, 0.697, 19.003], [6.531, 6.948, 19.694], [0.572, 2.778, 21.27], [5.626, 6.265, 23.598], [9.497, 7.888, 21.009], [5.89, 2.775, 21.813], [6.903, 8.883, 20.641], [3.939, 9.856, 23.556], [6.339, 10.7, 19.921], [10.728, 6.294, 21.73], [7.965, 8.043, 22.382], [0.032, 5.009, 14.307], [7.342, 8.742, 15.968], [1.999, 9.49, 18.871], [7.011, 5.266, 24.572], [0.2, 10.498, 12.252], [0.731, 7.966, 22.852], [5.858, 10.307, 23.538], [3.118, 7.636, 19.124], [9.946, 10.056, 19.882], [7.772, 3.131, 22.638], [6.58, 6.555, 21.737], [6.298, 9.382, 13.627], [3.862, 5.691, 19.781], [2.35, 2.928, 22.473], [3.524, 8.207, 20.999], [3.103, 1.0, 22.3], [6.424, 8.335, 23.708], [5.054, 4.884, 16.669], [9.971, 8.088, 19.033], [6.541, 4.935, 19.187], [6.744, 0.72, 21.921], [4.984, 4.552, 22.575], [4.905, 10.273, 18.501], [3.872, 6.996, 24.1], [3.25, 4.54, 21.461], [2.855, 0.619, 16.82], [1.415, 9.588, 16.598], [8.907, 9.722, 22.999], [10.251, 1.256, 22.443], [0.863, 10.149, 14.693], [9.263, 2.852, 24.677], [10.244, 6.608, 17.538], [2.199, 6.091, 22.066], [4.819, 1.742, 23.124], [0.836, 5.196, 18.504], [0.508, 1.0, 17.139], [8.54, 1.38, 23.559], [4.38, 0.619, 20.721], [10.535, 9.772, 21.851], [8.665, 4.507, 23.773], [9.74, 2.307, 19.772], [1.862, 1.286, 20.53], [1.238, 7.69, 15.627], [2.822, 8.123, 22.856], [1.817, 10.055, 22.604], [4.563, 4.203, 18.509], [8.698, 7.27, 16.417], [8.065, 7.547, 18.562], [5.047, 7.75, 13.554], [9.248, 7.289, 14.534], [0.561, 2.484, 14.954], [9.957, 9.213, 17.341], [1.309, 8.814, 13.007], [1.915, 2.366, 16.591], [1.496, 3.842, 13.879], [8.482, 2.622, 17.548], [2.852, 3.152, 15.212], [2.849, 6.826, 15.652], [2.588, 5.403, 14.321], [2.542, 5.973, 17.501], [5.131, 7.616, 18.532], [4.5, 2.601, 12.3], [9.441, 2.524, 12.818], [1.204, 6.031, 10.607], [3.081, 2.736, 18.183], [6.879, 1.832, 16.657], [8.405, 0.746, 15.533], [5.241, 9.008, 16.854], [3.143, 8.458, 16.992], [0.74, 3.667, 17.324], [5.702, 2.508, 17.839]]}, "run_times": ["melt and quench of 2 cells with the learned potential PET-MAD, 64 runs (168 atoms): 4,223 to 6,777 s each on 4 vCPUs (AMD EPYC).", "r²SCAN relaxation, 127 runs (168 atoms): 143 to 1,041 s each on 16 vCPUs (AMD EPYC, Intel Xeon).", "HSE06 single point, 4 runs (168 atoms): 606 to 761 s each on 16 vCPUs (AMD EPYC, Intel Xeon)."]}